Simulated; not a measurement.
{"formula": "NbAs", "space_group": "I4_1md", "property": "dilute substitutional solute", "of": {"solute": "Sc"}, "method": {"name": "r²SCAN supercell, relaxed in a fixed cell and corrected for its strain", "program": "our DFT code", "known_error": "In pure non-magnetic metals, plain r²SCAN missed 22 measured heats of solution by 0.13 eV on average and up to 0.5, 32 changes of volume by 0.6 Å³ and up to 3.8, with transition metals' the worst, and 18 bindings with a vacancy by 0.07 eV and up to 0.2, and all three heats at saturation were 0.3 to 0.7 eV too high; no compound was checked."}, "notes": ["One atom of Sc took the place of one of Nb or As in a supercell of 48 atoms that repeats every 9.8 Å, and the atoms were relaxed in the fixed cell. Each of two unlike sites was calculated.", "No site between the atoms was calculated. Each relaxation kept its starting symmetry, so a lower form with less would have been missed. Zero-point motion and the entropy of vibrations are left out."], "caution": "Some of these results are doubtful; see the notes after them.", "structure": {"cell": {"a": 3.458, "c": 11.763}, "sites": [["Nb", "4a", 0, 0, 0], ["As", "4a", 0, 0, 0.4178]], "relaxed_in": "r²SCAN", "starting_structure": "a measured one from the Crystallography Open Database"}, "values": {"replaces": "Nb", "heat_of_solution_from_its_element_eV": -1.64, "chemical_potential_of_the_replaced_atom_for_that_heat_from_its_element_eV": -1.35, "heat_of_solution_at_saturation_eV": 1.31, "change_of_volume_Å3_per_solute_atom": 4.8}, "ground_state": {"method": "r²SCAN", "program": "our DFT code", "energy_above_hull_meV_per_atom": 0, "magnetic_order": "none"}, "notes_on_the_results": {"notes": ["Its heat of solution on Nb is −1.64 eV, counted from hcp Sc (space group P6_3/mmc, ferromagnetic in r²SCAN, unlike the real metal; the moments lower it by about 40 meV per atom), so dissolving it gives off heat. That is for the growth of the host that favours the solute most, with a chemical potential, counted from the element at 0 K, of −1.35 eV for Nb, in equilibrium with solid NbAs₂ from the Materials Project. It would be 3.22 eV on As, in the growth that favours each. So those differences aren't site preferences. In a growth in which the host is poorest in Nb, the Sc prefers the site of Nb to that of As by 5.87 eV. In a growth in which the host is poorest in As, the Sc prefers the site of Nb to that of As by 3.85 eV. At saturation the heat on Nb is 1.31 eV, with chemical potentials, counted from the elements at 0 K, of −1.94 eV for Sc and −0.33 eV for Nb, in equilibrium with solid ScAs from the Materials Project. The higher that is, the less dissolves.", "Relaxing moves the nearest atoms: 6 As by 0.03 Å outwards on average. By the cell's stress and the host's bulk modulus, each atom of Sc would swell the crystal by 4.8 Å³, or 27% of a mean atom's volume. The Sc has next to no moment.", "Only the neutral solute was calculated. The host's bands only touch or overlap slightly, so the real crystal may have a gap, and a charged solute may then cost less.", "The remaining notes are on the crystal's structure and ground state.", "Only estimates put some other structures of this formula higher, so one may still be lower. They rest partly on a stored DFT result in ABINIT's r²SCAN, shifted by a fit to the scale of our DFT code's r²SCAN, and partly on a structure that a learned potential relaxed, and DFT didn't.", "The ground state's bands, in r²SCAN, touch or overlap only slightly, and that functional can close a real gap."]}, "run_times": {"this_property": ["Choice of a supercell: 3 s on 16 vCPUs (AMD EPYC).", "Our DFT code, r²SCAN single point, 7 runs: from 20 s (4 atoms, 2,304 k-points) to 2.4 min (48 atoms, 3×3×3 k-mesh, spin-polarised) on 16 vCPUs (AMD EPYC), summing to 9.2 min.", "Our DFT code, r²SCAN relaxation in a fixed cell, 4 runs (48 atoms, 3×3×3 k-mesh): from 50 s (4 steps) to 77 s (7 steps) on 16 vCPUs, summing to 4.1 min.", "Together these used 3.6 vCPU-hours.", "Its runs, timed or not, include those on the perfect crystal, but not any shared ones behind its elements' energies and its competing phases."]}}